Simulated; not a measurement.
{"formula": "ThOSe", "space_group": "P4/nmm", "property": "an insulator's quasiparticle gap, as photoemission measures it", "method": {"name": "G₀W₀, starting from the crystal as relaxed in r²SCAN", "program": "dft", "settings": {"start": "r²SCAN"}, "as_run": ["G₀W₀ from r²SCAN, by the DFT code, on the structure that r²SCAN relaxed in the DFT code, with the screening's full dependence on frequency and without spin–orbit coupling or phonons. G₀W₀'s gap includes the effect of the self-energy's off-diagonal terms."], "by_quantity": ["band gap, least direct gap: G₀W₀ from r²SCAN"], "in_general": "One step of many-body perturbation theory corrects a starting functional's band edges for screened exchange and correlation. Excitons, phonons and spin–orbit coupling, which usually lower absorption edges, are left out. Started from r²SCAN it averaged 0.1 eV above 24 simple solids' measured gaps, and started from HSE06 0.3, scattering by 0.2. Those tests extrapolated the basis, where this calculation takes the DFT code's correction for it, and their errors needn't hold where compact d or f levels form a band edge. None of these tests had the self-energy's off-diagonal terms. The DFT code calculates the quasiparticle levels. Our own scripts extrapolate them in k-points, apply the DFT code's correction for the incomplete basis and the effect of its off-diagonal terms, interpolate the corrections onto the crystal's denser bands, and for heavy atoms may estimate spin–orbit coupling from its effect in r²SCAN."}, "caution": "Some of these results are doubtful; see the notes after them.", "values": {"band_gap_by_G₀W₀_from_r²SCAN_in_eV": 1.97, "least_direct_gap_by_G₀W₀_from_r²SCAN_in_eV": 1.97, "excess_of_the_least_direct_gap_over_the_band_gap_by_G₀W₀_from_r²SCAN_in_eV": 0}, "structure": {"origin_choice": 2, "cell": {"a": 4.038, "c": 7.071}, "sites": [["Th", "2c", 0.25, 0.25, 0.1876], ["O", "2a", 0.75, 0.25, 0], ["Se", "2c", 0.25, 0.25, 0.6384]], "relaxed_in": "r²SCAN", "starting_structure": "a measured one from the Crystallography Open Database"}, "notes_on_the_results": {"notes": ["G₀W₀ from r²SCAN, by the DFT code, on the structure that r²SCAN relaxed in the DFT code, with the screening's full dependence on frequency and without spin–orbit coupling or phonons. G₀W₀'s gap includes the effect of the self-energy's off-diagonal terms.", "Band gap by G₀W₀: 1.97 eV, direct, at Γ.", "In r²SCAN, G₀W₀'s two edge states lie 1.23 eV apart. With bare exact exchange in place of r²SCAN's exchange and correlation they would lie 8.1 eV apart, so screening and the bands' mixing together take back 6.1 eV. The quasiparticles' weights Z are 0.79 at the top and 0.80 at the bottom.", "Convergence: 144 k-points, with the screening and the empty bands cut off at 100 eV, give an unconverged 1.92 eV between the two states that form the edges once the basis is corrected, but before the bands mix. Extrapolating the mesh, from 72 and 144 points, changes that by 0.00 eV. The DFT code's own correction for the incomplete basis, taken from two further runs on that finer mesh, one without it and one with it and with the program's own choice of bands and screening cutoff, changes it by +0.12 eV. The self-energy's off-diagonal terms, which let the bands mix, are from one more run on that mesh, with more bands, and change the gap by −0.07 eV. The numerical error is about ±0.25 eV, mostly from the basis. That error's share from the basis isn't measured for this crystal, but is taken as 40% of the correction, and at least 0.25 eV. That of the mixing is taken as 2% of the gap.", "r²SCAN can mix the empty f levels of Th with the d levels, which the off-diagonal terms can undo. The weights Z, the gaps between the same states and any remark on the bands' order are for the states before they mix. The compact f levels of Th converge very slowly with the basis in GW, so where they form a band edge, the gap rests on the DFT code's correction for that basis, and may be off by a few tenths of an eV. Spin–orbit coupling narrows r²SCAN's gap by 0.20 eV, and with its effect on each edge G₀W₀ would give about 1.76 eV.", "The self-energy's off-diagonal terms, which G₀W₀ usually leaves out, are included here. They change its band gap by −0.07 eV, and that figure may be off by an amount that isn't measured for this crystal. But for Th their effect is less sure, and may be overstated."], "on_the_method": {"caveats": ["r²SCAN can mix the empty f levels of Th with the d levels, which the off-diagonal terms can undo. The weights Z, the gaps between the same states and any remark on the bands' order are for the states before they mix. The compact f levels of Th converge very slowly with the basis in GW, so where they form a band edge, the gap rests on the DFT code's correction for that basis, and may be off by a few tenths of an eV.", "The self-energy's off-diagonal terms, which G₀W₀ usually leaves out, are included here. They change its band gap by −0.07 eV, and that figure may be off by an amount that isn't measured for this crystal. But for Th their effect is less sure, and may be overstated.", "The numerical error is about ±0.25 eV, mostly from the basis. That error's share from the basis isn't measured for this crystal, but is taken as 40% of the correction, and at least 0.25 eV. That of the mixing is taken as 2% of the gap."], "uncertainty_of_the_calculation": {"band gap": "0.25 eV"}}}, "run_times": {"this_calculation": ["G₀W₀@r²SCAN quasiparticle energies with their ground state (6 atoms, 72 k-points, 296 bands, 100 eV screening cutoff): 33 s on 4 vCPUs (Intel Xeon).", "G₀W₀@r²SCAN quasiparticle energies with their ground state (6 atoms, 144 k-points, 296 bands, 100 eV screening cutoff): 33 s on 16 vCPUs (AMD EPYC).", "G₀W₀@r²SCAN quasiparticle energies without the basis correction, with their ground state (6 atoms, 144 k-points, 296 bands, 100 eV screening cutoff): 79 s on 4 vCPUs (Intel Xeon).", "G₀W₀@r²SCAN quasiparticle energies with the basis correction, with their ground state (6 atoms, 144 k-points, 218 bands, 100 eV screening cutoff): 95 s on 4 vCPUs (Intel Xeon).", "G₀W₀@r²SCAN quasiparticle energies with the basis correction and off-diagonal terms, with their ground state (6 atoms, 144 k-points, 269 bands, 100 eV screening cutoff): 89 s on 16 vCPUs (Intel Xeon).", "r²SCAN single point with band energies (6 atoms, 72 k-points, bands at 21 k-points): 5 s on 4 vCPUs (AMD EPYC).", "r²SCAN+SOC single point with band energies (6 atoms, 72 k-points, with a search for the band edges over many further k-points): 6 s on 16 vCPUs (AMD EPYC).", "Together these used 48 vCPU-minutes."]}}